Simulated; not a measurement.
{"step": "TaCl5* → TaCl4* + Cl*", "covered_by": "Si*, 18 in the cell, or 11.8 a nm²", "face": "TaSi₂(10-12)", "about": "Part of a network of reactions for the thermal atomic layer deposition of TaSi2 on itself. The slab was cut from the crystal at rev-vdW-DF2's lattice (a = 4.800, c = 6.586 Å), and is 7.6 Å thick, with its lowest 52% of atoms held and Si outermost. In rev-vdW-DF2 it had the lowest surface energy of 24 endings of 6 low-index faces that aren't polar, each in its smallest cell, at chemical potentials midway between those of the film's equilibria with its two neighbouring solids. In rev-vdW-DF2's tests of this slab with Cl, CO and an adatom, a finer k-mesh than the energies' moved an energy of adsorption by up to 0.009 eV (0.6%), a wider cell (where the site was the same) by 0.01 eV (0.7%), and more held layers by 0.06 eV (3.8%), where the percentages are of those energies' mean size.", "method": "Plane-wave PAW DFT in our DFT code. rev-vdW-DF2 made the structures and vibrations, from starts that learned potentials proposed, and r²SCAN+rVV10, optB88-vdW and RPBE are single points on those structures. optB88-vdW is close kin to rev-vdW-DF2, so their agreement shows little. RPBE has no dispersion, so it binds large fragments too weakly, to the slab and to each other. A star marks what is adsorbed. Energies are electronic, with no zero-point energy unless they say so. PET-MAD ran with D3 dispersion. The slab is Ta27Si60, with its lowest 45 atoms held, in a cell of 1.53 nm² by 27.5 Å, with a dipole correction. Its k-mesh is 2×2 shifted for structures and 3×3 shifted for energies, which are extrapolated from a Gaussian smearing of 0.2 eV. Each energy had a search for lower electronic states. rev-vdW-DF2's also tested for a magnet, and the other methods have spin only where it found one. In a bond or a structure the slab's atoms are marked (s) and the layer's (l), and z is from the slab's highest atom under the layer alone. Atoms count as bonded within 1.22 times the sum of their covalent radii plus 0.1 Å, and hollows of different stacking aren't told apart. Wavenumbers are with the slab held still, so by the reduced mass the stretch of a bond to one of its atoms is too low, by up to about half where that atom is much the lighter. The layer is held still too, so the stretch of a heavy atom's bond to one of its light atoms can be several times too low. The layer serves as the surface. Its atoms stay near their places in the lowest arrangement found in which all touch the slab, and none of the slab's moves by over about 1.8 Å. Each energy is taken against that layer alone. Whatever the equation names is added to the whole layer. Whether such a layer would form, or last at a process's temperature, isn't tested here. Each reactant and product is at its lowest found, in a cell of its own with the whole layer.", "the_layer_alone_in_rev-vdW-DF2": {"copies_by_their_bonds": {"Si to 1 Si and 1 Ta": 5, "Si to 3 Si and 1 Ta": 4, "Si to 2 Si and 2 Ta": 4, "Si to 1 Si": 2, "Si to 4 Si and 2 Ta": 1, "Si to 1 Si and 2 Ta": 1, "no bond to the slab": 1}, "contacts_of_bonding_length_between_copies": {"Si–Si": 20}, "it_rebuilds_the_face": "It moves atoms of the slab by up to about 1.6 Å."}, "search": "The learned potential PET-MAD began 18 scans and 40 guesses with the bonds half made, and refined the lowest. DFT tried 2 of its lowest paths, and a lower one may exist. Moves between sites are taken to be faster than the step.", "known_errors": ["Against 15 barriers of small molecules on Ru, Rh, Ir and NiAl, derived from measurements (three are those of functionals that match molecular beams, one of them RPBE), the mean absolute error was 0.41 eV (46% of the mean size) in rev-vdW-DF2, 0.50 (55%) in r²SCAN+rVV10, 0.35 (39%) in optB88-vdW and 0.16 (18%) in RPBE. On average rev-vdW-DF2 put the 7 from the gas 0.56 eV (77%) too low, the 5 splittings on the surface 0.29 eV (31%) too low and the 3 recombinations 0.28 eV (22%) too high. In rev-vdW-DF2, 29 differences between them of over 0.2 eV (0.87 on average) were 58% off, and 86% had the right sign. So rev-vdW-DF2 missed our pass mark (0.2 eV and 25%, with differences under 50% off and 85% right in sign). RPBE met it. Trends between faces are barely tested. No measured case had a halogen, a precursor or a large ligand, or was on Mo or a silicide.", "In all 26 whole reactions that were checked against tabulated enthalpies (of metal halides, carbonyls and RuO₄), all four methods put the way from the gaseous precursor to the film too far uphill, by a mean 1.6 to 1.9 eV a molecule (47% to 57% of the mean size). Their spread doesn't show this error, and how it's shared among the steps is unknown.", "That check is of clean faces. Among spectators only two values were checked, water's binding among O on Ru and CO's barrier to burning among O on Rh (with 0.44 of a layer, against the measured 0.5), and the mean absolute error was 0.18 eV (20% of the mean size) in rev-vdW-DF2, 0.33 (37%) in r²SCAN+rVV10, 0.18 (21%) in optB88-vdW and 0.27 (30%) in RPBE. These are too few for a pass.", "A lower arrangement may exist. A fragment that is no step's reactant has seldom had such a start.", "Of 161 random states and tops on covered faces, a search twice as long from another seed found one lower by over 0.1 eV for 29 (18%), by 1.12 eV at most, and only a higher one for 25. It found one for 1 of the 2 that had none.", "In 14 random cases with no spin in the narrower cells, VASP's r²SCAN+rVV10 gave the saddles' heights over their two ends within 0.008 eV of this program's on average (1.0% of their mean size), and 0.04 eV at worst."], "outcome": "The top is a saddle that was converged on DFT's forces, with a negative curvature along its mode. DFT relaxations from its two sides gave the structures before and after it. Those could stop at 0.05 eV/Å, so either may be a shelf and no true minimum.", "top_above_the_reactants_eV": {"covered": {"rev-vdW-DF2": 0.04, "r²SCAN+rVV10": 0.02, "optB88-vdW": 0.04, "RPBE": -0.03, "range": "0.07 eV, of values near zero (0.02 eV without RPBE)"}, "clean": {"rev-vdW-DF2": 0.28, "r²SCAN+rVV10": 0.27, "optB88-vdW": 0.27, "RPBE": 0.24}}, "top_above_the_free_molecule_eV": {"covered": {"rev-vdW-DF2": -1.21, "r²SCAN+rVV10": -1.35, "optB88-vdW": -1.31, "RPBE": -0.04, "range": "1.31 eV, 134% of their mean size (0.14 eV without RPBE)", "signs": "agree"}, "clean": {"rev-vdW-DF2": -1.53, "r²SCAN+rVV10": -1.59, "optB88-vdW": -1.39, "RPBE": 0.18}}, "rise_of_the_top_from_the_clean_face_eV": {"rev-vdW-DF2": 0.32, "r²SCAN+rVV10": 0.23, "optB88-vdW": 0.08, "RPBE": -0.22, "range": "0.54 eV, 254% of their mean size (0.24 eV without RPBE)", "signs": "differ, but only by RPBE's"}, "rates": {"about": "By transition-state theory, at kT/h over the highest in free energy of the top and the two sides, with no tunnelling, diffusion or count of equivalent paths. Where two fragments meet, a constant is per site, and is to be multiplied by both coverages. The adsorbate's atoms vibrate harmonically on a rigid slab, with imaginary modes and those under 50 cm⁻¹ raised to that, which understates the entropy of what is loosely bound. They leave out the layer's own vibrations and the entropy of its arrangements. The products apart have no energy here, so no rise to them is counted.", "°C": [200, 300, 400], "forward": {"rev-vdW-DF2_zero_point_change_to_the_top_eV": 0.0, "rev-vdW-DF2_prefactor_over_the_top_at_300_°C_per_s": "2.9e+12", "log10_rate_constant_per_s": {"rev-vdW-DF2": [12.0, 12.1, 12.2], "r²SCAN+rVV10": [12.2, 12.3, 12.3], "optB88-vdW": [12.1, 12.2, 12.2], "RPBE": [12.8, 12.7, 12.7], "range": [0.8, 0.6, 0.5], "range_without_RPBE": [0.2, 0.2, 0.1]}}, "from_the_gas": {"about": "Of an ideal gas that is trapped at every collision, and then either leaves or takes this step, on 15 sites a nm².", "collisions_per_site_and_s_at_10_Pa": [4300.0, 3900.0, 3600.0], "log10_chance_per_collision": {"rev-vdW-DF2": [0.0, 0.0, 0.0], "r²SCAN+rVV10": [0.0, 0.0, 0.0], "optB88-vdW": [0.0, 0.0, 0.0], "RPBE": [-4.5, -4.4, -4.3], "range": [4.5, 4.4, 4.3], "range_without_RPBE": [0.0, 0.0, 0.0]}}}, "in_rev-vdW-DF2": {"apart": {"TaCl5*": "Ta to 1 Si; Cl to 1 Si", "Cl*": "Cl to 1 Si"}, "along_the_path": {"before": {"eV_against_the_top_on_the_structures_mesh": -0.05, "parting_Ta1–Cl3_Å": 2.88, "bonded": "Ta to 1 Si; Cl to 1 Si"}, "top": {"eV_against_the_top_on_the_structures_mesh": 0.0, "parting_Ta1–Cl3_Å": 3.73, "bonded": "Ta to 1 Si; Cl to 1 Si"}, "after": {"eV_against_the_top_on_the_structures_mesh": -0.59, "parting_Ta1–Cl3_Å": 5.28, "bonded": "Ta to 3 Si; Cl to 1 Si"}}, "at_the_top": {"bonds_to_the_slab_Å": {"Ta1–Si(l)": [2.69], "Cl3–Si(l)": [2.1]}, "own_bonds_Å": {"Ta1–Cl2": 2.31, "Ta1–Cl4": 2.25, "Ta1–Cl5": 2.3, "Ta1–Cl6": 2.32}, "bader_charge_e": -0.62, "bader_charges_e": {"Ta1": 2.13, "Cl2": -0.52, "Cl3": -0.73, "Cl4": -0.47, "Cl5": -0.49, "Cl6": -0.54}, "work_function_eV": {"the_layer_alone": 4.92, "with_it": 4.91}, "wavenumbers_cm-1": "19i 21 34 54 61 71 75 82 95 118 126 137 152 322 336 353 367 396", "structure_Å": "Ta1 0.00 0.00 3.44; Cl2 -2.27 0.42 3.37; Cl3 0.50 3.69 3.56; Cl4 0.15 -2.23 3.63; Cl5 0.21 0.88 5.55; Cl6 2.18 0.57 2.88; Si(l) -0.30 0.44 0.80; Si(l) 0.70 4.14 1.52"}}, "doubts": ["Some of these results are doubtful; see the notes after them."], "notes_on_the_results": {"doubts": ["In TaCl5* one Ta–Cl bond is 2.86 Å, against another's 2.26, so that ligand has nearly left."]}, "run_times": ["a search for a fragment's layers with the learned potential PET-MAD (120 atoms): 3,167 s on 16 vCPUs (AMD EPYC).", "anneals by molecular dynamics, and relaxations with a learned potential, and not DFT (105 atoms): 94 s on one shared H100.", "relaxations with a learned potential, and not DFT (105 atoms): 2 s on one shared H100.", "rev-vdW-DF2 relaxation of a slab in our DFT code, 5 runs (105 atoms): 73 to 184 s each on 16 vCPUs (AMD EPYC).", "rev-vdW-DF2 single point on a slab in our DFT code, with a search for lower electronic states, 4 runs (105 to 111 atoms): 32 to 687 s each on 16 vCPUs (AMD EPYC, Intel Xeon).", "a search for a fragment's poses with the learned potential PET-MAD (111 atoms): 1,126 s on 16 vCPUs (AMD EPYC).", "a search for a step's saddles with the learned potential PET-MAD (111 atoms): 1,057 s on 16 vCPUs (Intel Xeon).", "rev-vdW-DF2 search for a saddle and its ends in our DFT code, with the learned potential PET-MAD choosing the steps (111 atoms): 791 s on 16 vCPUs (AMD EPYC).", "r²SCAN+rVV10 single point on a slab in our DFT code, with a search for lower electronic states, 2 runs (105 to 111 atoms): 291 to 628 s each on 16 vCPUs (AMD EPYC, Intel Xeon).", "optB88-vdW single point on a slab in our DFT code, with a search for lower electronic states, 2 runs (105 to 111 atoms): 74 to 91 s each on 16 vCPUs (AMD EPYC).", "RPBE single point on a slab in our DFT code, with a search for lower electronic states, 2 runs (105 to 111 atoms): 60 to 79 s each on 16 vCPUs (AMD EPYC).", "rev-vdW-DF2 force constants of an adsorbate by finite differences in our DFT code (111 atoms): 1,070 s on 16 vCPUs (AMD EPYC)."]}